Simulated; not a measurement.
{"formula": "ZnSn2O5", "space_group": "Cmcm", "property": "point defect", "of": {"defect": "F on O's site", "site": ["O", "8f", 0, 0.0513, 0.1135]}, "method": {"name": "HSE06 supercell at one k-point, with the atoms held where r²SCAN left them after a search in PBEsol, and corrected for its size", "program": "VASP 6.6.1, with our DFT code for the band gap and the permittivities, and pydefect 0.10.1 for the correction", "known_error": "Twenty donors' levels were 0.13 eV from measured ones on average, but the eight deeper than 0.1 eV were 0.3 off and the worst 1.2."}, "notes": ["Only the nearest neighbours are listed, so longer bonds may be left out.", "The remaining notes are on the crystal's structure and ground state.", "The gap of an oxide of Zn, Cd, In or tetravalent Sn in r²SCAN is often half the real one."], "caution": "Some of these results are doubtful; see the notes after them.", "values": {"host_band_gap_eV": 2.74, "stable_charges": [1, 0], "transition_levels": [{"charges": "+1/0", "above_valence_band_eV": 2.72, "below_conduction_band_eV": 0.02, "kind": "shallow donor"}]}, "structure": {"cell": {"a": 3.937, "b": 10.326, "c": 10.28}, "sites": [["Zn", "4c", 0, 0.1823, 0.25], ["Sn", "8f", 0, 0.1368, 0.567], ["O", "4c", 0, 0.7752, 0.25], ["O", "8f", 0, 0.0513, 0.1135], ["O", "8f", 0, 0.3076, 0.06]], "relaxed_in": "r²SCAN", "starting_structure": "a calculated one from the Alexandria database"}, "ground_state": {"method": "r²SCAN", "program": "our DFT code", "energy_above_hull_meV_per_atom": 85, "magnetic_order": "none"}, "notes_on_the_results": {"notes": ["Charges from +1 to −1 were calculated, in a supercell of 80 atoms whose images lie 10.3 Å apart. There, at one mean-value k-point, away from Γ, VASP relaxed 13 defect structures with PBEsol, and then, with r²SCAN, the best at each charge that the defect held. A relaxation stops, often at its first step in the second functional, once it is predicted to gain under 4 meV more in the first or 8 meV in the second, and that gain is counted. One that runs out of steps may have up to 50 meV left. The size correction (after Kumagai and Oba) uses a static permittivity of 9.2 to 15.7 by axis. Of three sites it is on the one that is lowest at a charge of +1, by 0.25 and 0.40 eV in PBEsol. Its other charges were started only there, and on another site its levels may differ.", "VASP then ran HSE06 on two of the defect's structures and on the perfect cell, with the atoms held. Those are the states that were stable in r²SCAN or might become so, and the hybrid hasn't tested any other charge. The valence-band top is the perfect cell's highest level, moved by r²SCAN's step from its k-point to the true top, and the gap of 2.7 eV is HSE06's by our DFT code. These values leave out spin–orbit coupling, which hardly changes the ground state's gap.", "As the Fermi level rises through the gap, the defect's charge goes from +1 to 0. (+1/0) is shallow: no deeper state of its electron was found, and a hydrogen-like model with a calculated band mass of 0.25 free-electron masses binds it by roughly 0.022 eV. No negative state was found to be stable in the gap.", "Counting from the valence-band top, the study from r²SCAN's energies, in the same gap, has (+1/0) shallow, about 0.022 eV from the conduction-band bottom by a hydrogen-like model.", "At a charge of +1, it has 2 Sn at 2.10 to 2.25 Å, 1 Zn at 2.12 Å and 1 O at 2.52 Å, where O had 1 Zn at 1.95 Å, 2 Sn at 2.00 to 2.05 Å and 1 O at 2.56 Å.", "In HSE06 some of the charge is in a band at a charge of 0, so that state is left out.", "At a charge of −1 the extra electrons spread widely from each of the search's usual starting structures that settled in PBEsol, whose conduction band lies too low. So four distorted starting structures were relaxed again at a k-point where that band lies 1.15 eV higher. The lowest structure that kept those electrons localised was relaxed in r²SCAN at the usual k-point, and kept them there too.", "These further numbers aren't settled. A state at a charge of 0 isn't counted, since some of the charge is in a band. If it is counted, then by HSE06's own states, at +1 and 0, (+1/0) lies 0.49 eV inside the conduction band. The energy of so spread an electron depends on the cell. At its one k-point, the perfect crystal's lowest empty level lies 0.79 eV above the conduction-band bottom, and the electron gains up to 0.13 eV by exchange with itself.", "A shallow level's depth isn't the hybrid's own, since the model takes its mass and permittivity from the study in r²SCAN. HSE06 often makes so wide a gap too narrow, by a few tenths of an eV or, in the widest, by over 2 eV, so levels may lie further from one edge or both than is given, and one just inside the true gap may be missed."]}, "run_times": {"this_property": ["Our DFT code, r²SCAN single point (16 atoms, 48 k-points): 11 s on 4 vCPUs (Intel Xeon Platinum 8259CL).", "Our DFT code, HSE06 single point with band energies (16 atoms, 81 k-points, bands at 3 k-points): 83 s on 16 vCPUs (Intel Xeon).", "Our DFT code, r²SCAN single point with band energies (16 atoms, 96 k-points, bands at 4 k-points): 12 s on 4 vCPUs (Intel Xeon 6975P-C).", "Our DFT code, r²SCAN DFPT Γ-point phonons, permittivity and Born charges with their ground state (16 atoms, 80 k-points, further k-points of its own for the field's response): 6.0 min on 4 vCPUs (Intel Xeon Platinum 8488C).", "pydefect, finite-size charge corrections, 15 runs: 2 to 3 s each on 4 vCPUs, summing to 36 s.", "Its runs, timed or not, include those on the perfect crystal, and the semilocal search for the defect's structures."]}}